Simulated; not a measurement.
{"formula": "HgWCl4", "space_group": "P-1", "property": "effective masses", "method": {"name": "r²SCAN+U+rVV10 without spin–orbit coupling or phonons, as the bare bands' conductivity masses, averaged over each edge's carriers at 300 K", "program": "The DFT code and BoltzTraP2 26.3.1"}, "notes": ["A carrier's mass is the harmonic mean over directions.", "The distance to the next band is the least at one k-point, among the states within 0.1 eV of the edge.", "Spin–orbit coupling on its heavy atoms can change the masses markedly.", "The moments are held in their order, which a real crystal may have lost at 300 K. Another order, even of nearly the same energy, can halve or double a heavy mass.", "These masses can depend strongly on the U, and with the same U two codes differed by a quarter in one of our tests. Real carriers in such a crystal may hop as small polarons, which are left out.", "The remaining notes are on the crystal's structure and ground state.", "The magnetic orders were compared without spin–orbit coupling, which is strong on W, and can change which is lowest.", "r²SCAN+U+rVV10 can choose the wrong magnetic order, or give one to a crystal that really has none."], "caution": "Some of these results are doubtful; see the notes after them.", "values": {"electron_mass_mₑ": 3.5, "electron_masses_by_direction_mₑ": {"at 18° from a": 1.6, "at 11° from [01−1]": 5.9, "at 21° from [1−1−1]": 21}, "electron_density_of_states_mass_mₑ": 4.2, "effective_density_of_conduction_states_at_300_K_per_cm3": 2.1e+20, "distance_to_the_next_conduction_band_of_its_spin_eV": 0.04, "hole_mass_mₑ": 3.6, "hole_masses_by_direction_mₑ": {"at 10° from [111]": 1.8, "at 8° from [01−1]": 4.0, "at 26° from the normal to the bc plane": 21}, "hole_density_of_states_mass_mₑ": 5.4, "effective_density_of_valence_states_at_300_K_per_cm3": 3.1e+20, "distance_to_the_next_valence_band_of_its_spin_eV": 0.05}, "structure": {"cell": {"a": 6.193, "b": 6.221, "c": 7.966, "alpha": 81.81, "beta": 75.12, "gamma": 81.66}, "sites": [["Hg", "2i", 0.1228, 0.1205, 0.0452], ["W", "2i", 0.2789, 0.5579, 0.3874], ["Cl", "2i", 0.0989, 0.2327, 0.5505], ["Cl", "2i", 0.2241, 0.4747, 0.1104], ["Cl", "2i", 0.3452, 0.6557, 0.6595], ["Cl", "2i", 0.4401, 0.8858, 0.229]], "relaxed_in": "r²SCAN+U+rVV10 (U = 3 eV on W)", "starting_structure": "a calculated one from the Alexandria database"}, "ground_state": {"method": "r²SCAN+U+rVV10", "program": "dft", "energy_above_hull_meV_per_atom": 16, "magnetic_order": "antiferromagnetic"}, "notes_on_the_results": {"notes": ["The magnetic cell is twice as large as the crystal's primitive cell. That folds the bands, so the next band can be the same one, brought from another wavevector.", "The remaining notes are on the crystal's structure and ground state.", "The crystal's relaxation began in space group C2/c with 12 atoms in the primitive cell, and didn't keep that symmetry.", "Against the structure on which the magnetic orders were first compared, the lowest one's relaxation strains the crystal by up to 1.7% and shifts atoms by up to 0.05 Å.", "A U works against bonds between atoms of Mo or W, and favours moments in their place. In this crystal, atoms of Mo or W have moments, and their polyhedra share edges or faces. Not all such neighbours really bond. But if these do, their moments, their couplings and the gap may be false, and a form with shorter bonds may be more stable.", "The gap in r²SCAN+U+rVV10 may be too narrow, but a U on Mo or W can also open a gap in a crystal that is really a metal."], "on_the_method": {"known_error": "We have no test on magnets or on bands as narrow as its electrons' and holes', whose masses depend strongly on the functional and the U, and whose real carriers often hop as small polarons."}}, "run_times": {"this_property": ["r²SCAN+U+rVV10 single point with band energies, 5 runs (24 atoms, 72 k-points, spin-polarised): from 31 s (bands at 55 k-points) to 83 s (bands at 320 k-points) on 16 vCPUs (AMD EPYC), summing to 4.9 min.", "BoltzTraP2, band interpolation and Boltzmann transport (24 atoms, 16 bands, 402 irreducible k-points): 7 s on 4 vCPUs (AMD EPYC).", "Together these used 79 vCPU-minutes."]}}